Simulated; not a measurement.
{"formula": "Y4Al", "space_group": "I4/m", "property": "altermagnetism and spin splitting", "method": {"name": "r²SCAN", "program": "dft", "known_error": "Its classing of a given order agreed with a second analysis for all 137 antiferromagnets in our tests, so it is as sure as the calculated order and structure."}, "notes": ["In the calculated order, spins are opposed in all of the Y–Y pairs at 3.56 Å and in none at 3.65 Å. The real crystal's pattern can be another.", "The remaining notes are on the crystal's structure and ground state.", "r²SCAN can give a metal moments that are too large, or that the real one lacks, and can choose the wrong order."], "structure": {"cell": {"a": 9.018, "c": 3.68}, "sites": [["Y", "8h", 0.233, 0.4183, 0], ["Al", "2a", 0, 0, 0]], "relaxed_in": "r²SCAN", "starting_structure": "a calculated one from the Alexandria database"}, "values": {"is_altermagnet": false, "largest_spin_moment_within_a_sphere_μB": 0.13}, "ground_state": {"method": "r²SCAN", "program": "dft", "energy_above_hull_meV_per_atom": 36, "magnetic_order": "antiferromagnetic"}, "notes_on_the_results": {"notes": ["It isn't an altermagnet, since a translation takes one spin's atoms to the other's, which makes the two spins' bands the same at every k-point. None of the orders that were searched is one."]}}